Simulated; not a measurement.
{"material": "amorphous Ta₄₈Ti₂₇La₂₅ oxide", "nominal_atomic_percent": {"La": 8.03, "O": 67.9, "Ta": 15.41, "Ti": 8.67}, "how_its_cells_were_made": "The learned potential PET-MAD-S 1.6 cooled 6 melts of about 102 atoms (starting temperature 4000 to 4400 K) at 88 to 97 K/ps, with its pressure corrected to DFT's, to 45% of their starting temperature, and then to 300 K in a few ps. VASP, in r²SCAN+rVV10 without spin, then relaxed each glass's atoms and volume at 0 K. Springs kept the hot anions from pairing. So fast a quench leaves more disorder than a real glass has, and the composition may really crystallise or unmix.", "cells": 6, "density": {"method": "The volume that VASP's r²SCAN+rVV10 gave after the learned potential's quench.", "known_error": "It was 4% from the measured density (root mean square) in 45 oxide glasses and dense films.", "g_per_cm3": 6.59}, "thermal_conductivity": {"method": "Calculated by the harmonic theory of Allen and Feldman, in r²SCAN+rVV10 without spin, by our plane-wave PAW DFT code. That relaxed each cell's atoms again at its volume, to 0.003 eV/Å, and found its force constants by perturbation theory, at 500 eV and Γ. They were interpolated to 4×4×4 wavevectors, with the long-ranged forces of the Born charges. A mode's diffusivity sums its couplings to the others by the heat flux, and we gave that sum's delta function a Gaussian's standard deviation of 1 to 1.1 meV, which is four spacings of the lower half of the modes. The modes have Bose–Einstein statistics, and the structure is frozen at every temperature. Anharmonicity, the long free paths of sound waves, any electrons' heat and a film's interfaces are left out.", "known_error": "It usually reads low, and it failed its check on films. For about 55 bulk oxide glasses at room temperature, it gave a median 0.8 of the measured value, and 0.65 to 1.1 for eight in ten. About a quarter of those were measured as diffusivities, which we multiplied by our own heat capacities. For 19 oxide and nitride films the median was 0.8 too, but that range was 0.5 to 1.6, and it predicted the changes between one laboratory's films no better than assuming none. In–Zn and In–Ga–Zn oxides read 0.45 to 0.75, and no oxide of Hf or Zr could be checked. Other temperatures are nearly unchecked, and the cold values can be much lower still, as Si₃N₄'s was at 100 K.", "numerical_tests": "In tests on three to fourteen oxide cells each, other k-points, a higher cutoff or HSE06 moved the value at 300 K by under 2%. Twice the atoms moved Al₂O₃'s by 2%, and SiO₂'s by −1 ± 8%. VASP's force constants, with our own sum, agreed within 3% in two cells.", "cautions": ["Some of these results are doubtful; see the notes after them."], "at_300_k_w_per_m_k": 0.736, "its_standard_error_over_the_cells": 0.02, "by_cell_at_300_k_w_per_m_k": {"1": 0.716, "2": 0.78, "3": 0.792, "4": 0.696, "5": 0.745, "6": 0.688}, "thermal_diffusivity_at_300_k_mm2_per_s": 0.322, "by_temperature_w_per_m_k": {"100 K": 0.373, "150 K": 0.51, "200 K": 0.61, "250 K": 0.683, "300 K": 0.736, "400 K": 0.804, "500 K": 0.843, "600 K": 0.866}, "notes_on_the_results": {"cautions": ["In cell 2, some interpolated modes away from Γ are imaginary, and are left out."]}}, "minimum_thermal_conductivity": {"method": "Cahill and Pohl's formula, for comparison, with the speeds of sound from Voigt's averages of VASP's r²SCAN+rVV10 elastic constants. For those a learned potential proposed how the ions follow a strain.", "known_error": "For about 75 oxides and nitrides, the value at 300 K was a median 1.0 times the measured one, and 0.7 to 1.6 for eight in ten. Such cells' Young's moduli average about a fifth under the measured ones, so the speeds are probably a tenth low.", "longitudinal_and_transverse_speeds_km_per_s": [4.32, 2.26], "at_300_k_w_per_m_k": 0.8, "at_high_temperature_w_per_m_k": 0.86}, "thermodynamics": {"method": "Our harmonic sums over the same r²SCAN+rVV10 modes of our DFT code, at constant volume.", "known_error": "They weren't checked against measurements. They leave out anharmonicity, expansion, the glass transition and the configurational entropy.", "heat_capacity_j_per_g_k": {"100 K": 0.152, "150 K": 0.222, "200 K": 0.277, "250 K": 0.317, "300 K": 0.347, "400 K": 0.387, "500 K": 0.41, "600 K": 0.424}, "vibrational_entropy_at_300_k_j_per_k_and_mole_of_atoms": 20.8, "zero_point_energy_mev_per_atom": 68.4}, "vibrations": {"method": "Our sums over the same harmonic r²SCAN+rVV10 modes and Allen–Feldman diffusivities of our DFT code, with the cells pooled. A participation ratio is 1 where all atoms share a mode's energy equally.", "known_error": "They weren't checked against measurements. In four cells of various glasses, VASP's wavenumbers agreed within about 5 cm⁻¹ (root mean square). So small a cell describes the lowest band poorly, and overstates a localised mode's participation ratio.", "columns": ["per cent of the modes", "their mean diffusivity in mm²/s", "per cent of the conductivity at 300 K", "their mean participation ratio at Γ", "per cent of the infrared intensity at Γ, by the Born charges of every cell"], "by_wavenumber_per_cm": {"0 to 50": [2.6, 0.701, 7.5, 0.2, 0.2], "50 to 100": [8.9, 0.434, 15.7, 0.22, 1.1], "100 to 150": [9.2, 0.348, 12.8, 0.29, 2.5], "150 to 200": [8.8, 0.304, 10.5, 0.39, 4.8], "200 to 250": [8.5, 0.294, 9.3, 0.41, 6.6], "250 to 300": [8.0, 0.305, 8.8, 0.38, 9.0], "300 to 350": [7.5, 0.313, 7.9, 0.37, 8.6], "350 to 400": [6.8, 0.289, 6.2, 0.36, 7.5], "400 to 450": [6.5, 0.261, 5.0, 0.32, 7.4], "450 to 500": [5.8, 0.237, 3.8, 0.28, 6.4], "500 to 550": [4.4, 0.22, 2.4, 0.24, 9.0], "550 to 600": [4.3, 0.259, 2.5, 0.22, 9.4], "600 to 650": [4.3, 0.264, 2.3, 0.23, 8.7], "650 to 700": [3.8, 0.26, 1.8, 0.22, 6.9], "700 to 750": [2.2, 0.275, 1.0, 0.2, 4.7], "750 to 800": [2.2, 0.302, 1.0, 0.2, 2.3], "800 to 850": [2.2, 0.268, 0.8, 0.18, 1.7], "850 to 900": [2.1, 0.205, 0.5, 0.13, 1.9], "900 to 950": [1.5, 0.115, 0.2, 0.08, 0.9], "950 to 1000": [0.3, 0.041, 0.0, 0.05, 0.3]}}, "dielectric_response": {"method": "Perturbation theory in r²SCAN+rVV10 by our DFT code, on a shifted 2×2×2 mesh, with the ions' part from the harmonic modes at Γ. One soft mode can dominate that part in a cell, so these are medians over every cell.", "known_error": "These weren't themselves checked against measurements. In 356 oxide cells both constants were a median 2% above those of a method in VASP, whose static constant erred by about 25% against measured oxides. That one was 1.6 to 1.8 times too high for five of nine films with much La or Zr, and only 0.4 to 0.6 of the four highest measured constants, those of Nb₂O₅, SrTa₂O₆, LaLuO₃ and a bismuth borate.", "electronic_dielectric_constant": 4.48, "static_dielectric_constant": 24.1, "mean_born_charges_e": {"La": 4.47, "O": -2.51, "Ta": 5.98, "Ti": 4.83}}, "run_times": ["r²SCAN+rVV10 relaxation, perturbation theory with a field and Allen–Feldman sums in our DFT code, 6 runs (100 to 103 atoms): 541 to 788 s each on 16 vCPUs (AMD EPYC)."]}